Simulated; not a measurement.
{"formula": "Co2MoAl", "space_group": "P4/mmm", "property": "phonon-limited electrical resistivity", "method": {"name": "An attempt at harmonic phonons and their coupling to the electrons by linear response in r²SCAN, without spin–orbit coupling, and then at the Boltzmann equation, whose result our own script scales to the converged plasma energy", "program": "dft", "known_error": "In our tests it gave 0.35 to 1.6 times the measured resistivities of 37 compounds, and typically 0.85 times."}, "notes": ["The remaining notes are on the crystal's structure and ground state.", "r²SCAN puts the magnetic metals Cr, Fe and Co too low in energy beside many of their compounds, so one that has been made can seem unstable, most of all where that element is among its competing phases.", "r²SCAN can give a metal moments that are too large, or that the real one lacks, and can choose the wrong order."], "caution": "Some of these results are doubtful; see the notes after them.", "values": {"resistivity_300K_microohm_cm": null}, "structure": {"cell": {"a": 2.754, "c": 6.518}, "sites": [["Co", "2g", 0, 0, 0.2665], ["Mo", "1c", 0.5, 0.5, 0], ["Al", "1d", 0.5, 0.5, 0.5]], "relaxed_in": "r²SCAN", "starting_structure": "a calculated one from the Alexandria database"}, "ground_state": {"method": "r²SCAN", "program": "dft", "energy_above_hull_meV_per_atom": 59, "magnetic_order": "antiferromagnetic"}, "notes_on_the_results": {"notes": ["No value is given. The ground state has moments, which a run in PBEsol didn't keep, and this calculation is of the crystal without them.", "The run's numbers follow all the same. They may be far off.", "The DFT code relaxed the crystal again in r²SCAN, where its volume is 3.4% smaller and its cell's proportions change by 3%. Linear response gave its harmonic phonons and their coupling to the electrons, on a mesh that stands for a supercell 13 Å wide. The electrons' smearing of 0.4 eV, with which the phonons were calculated, can hide a weak charge-density wave. For the sums over the Fermi surface, the phonons and their coupling were interpolated onto a much denser mesh.", "By the Boltzmann equation, phonons give a perfect crystal 7.60 μΩ cm at 300 K, as the inverse of its mean conductivity. It is 8.43 in the plane of a and b, and 6.35 along c.", "Carriers, in r²SCAN: a plasma energy of 4.88 eV, 0.32 states per eV per atom at the Fermi level, and a root mean square speed of 0.59 × 10⁶ m/s. The plasma energy is a root mean square over directions. It is 5.10 in the plane of a and b, and 4.41 along c.", "Scattering: λ = 0.16, and λ_tr = 0.20 with each collision counted by how much it turns the current. Half of λ_tr comes from phonons under 23.6 meV. The lifetime, by Drude's formula, is 27.0 fs.", "In μΩ cm, the resistivity is 1207 λ_tr over the square of the plasma energy in eV, times 0.93 for how fully 300 K excites the phonons, and times 0.80 for the rest: the current favours the states that scatter least, and the bands change within kT of the Fermi level. With only the temperature and the phonons' excitation changed, as in Ziman's formula, it rises by 0.383% per K at 300 K, and falls to 0.80 μΩ cm at 77 K, where that formula errs high. Half of the resistivity at 77 K comes from phonons under 22.2 meV.", "The mean free path, weighted by the current, is 20.1 nm. A square wire 8 nm wide along a, the best of three directions at right angles, would have 17.5 μΩ cm, if its walls scatter every electron diffusely. Wires in other directions may differ: in our two tests on cubic metals, they gave up to 7% more in NiAl, and about twice as much in ReO₃.", "By Drude's formula, the resistivity is scaled from the plasma energy on the Fermi surface's mesh to the converged one. The mean free path isn't scaled, and its change with the mesh isn't given. With an eighth of the points on the mesh for the Fermi surface, the resistivity comes out within 1%, and the wire's differs by 1%. The full mesh's density of states is within 3% of the converged one. The phonons' own mesh wasn't refined. At q = (0, 0, 0.5), q = (0.5, 0, 0) and q = (0.5, 0.5, 0.5) in the reciprocal axes of the cell that is given, where a distortion would double the primitive cell, the phonons are merely interpolated, so an instability there could be missed."]}, "run_times": {"this_property": ["r²SCAN single point (4 atoms, 192 k-points): 2 s on 4 vCPUs (AMD EPYC).", "r²SCAN relaxation (4 atoms, 726 k-points, 7 steps): 5 s on 4 vCPUs (AMD EPYC).", "r²SCAN relaxation (4 atoms, 4,046 k-points, 4 steps): 5 s on 16 vCPUs (AMD EPYC).", "r²SCAN DFPT electron–phonon coupling with its ground state, Boltzmann resistivity and Eliashberg equations (4 atoms, 972 k-points, 36-point q-mesh, 18,432-point fine k- and q-mesh): 30 min on 16 vCPUs (AMD EPYC).", "Together these used 8.1 vCPU-hours."]}}